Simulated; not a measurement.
{"formula": "GdCo2Si2", "space_group": "I4/mmm", "property": "surface energy and work function", "of": {"face": "(1 0 1)", "termination": "half a plane of Gd, with Co at 0.90 Å beneath it as cut"}, "method": {"name": "r²SCAN on a slab", "program": "dft", "known_error": "In our r²SCAN tests on four faces of Fe and Ni, work functions were 0.25 to 1.0 eV too low, and Fe's mean surface energy matched measurement; other magnets' are untested."}, "notes": ["The slab was started in the crystal's magnetic order, and no other was tried at the face.", "The surface stress is rough: in our test on one face of a metal, it went from 0.8 to 1.9 N/m with the mesh and the thickness.", "The moments are sizes, for each element's outermost atoms, however deep those lie. Each is within a sphere whose radius is about 0.4 of its atom's shortest bond, so a change in that bond at the face changes the value by that alone.", "The cut leaves half of one plane on each side, and a face that ends in a whole plane can have very different values.", "The cut breaks 19.7 Gd–Co (3.12 Å), 19.7 Gd–Si (3.02 Å), 9.8 Co–Co (2.73 Å) and 9.8 Co–Si (2.26 Å) bonds per nm², for the two new faces together.", "The slab is bare and stoichiometric. A learned potential (PET-OMat, with Tb for Gd) chose its cut and starting positions, from which r²SCAN relaxed it. A reconstruction may have been missed, and no other thickness was tried.", "The remaining notes are on the crystal's structure and ground state.", "r²SCAN can choose the wrong magnetic order in a metal."], "values": {"surface_energy_J_per_m2": 2.17, "work_function_eV": 3.29, "tensile_surface_stress_averaged_over_directions_N_per_m": 0.5, "outer_atoms_move_out_from_slab_middle_A": {"Gd": -0.15}, "moment_within_spheres_of_topmost_atoms_μB": {"Gd": 7.11}, "their_moment_within_spheres_in_the_crystal_μB": {"Gd": 7.11}}, "structure": {"cell": {"a": 3.863, "c": 9.795}, "sites": [["Gd", "2a", 0, 0, 0], ["Co", "4d", 0, 0.5, 0.25], ["Si", "4e", 0, 0, 0.3696]], "relaxed_in": "r²SCAN", "starting_structure": "a calculated one from the Materials Project", "slab": {"atoms": 30, "thickness_A": 10.8, "surface_cell": {"a": 3.86, "b": 10.53, "gamma": 90.0}}}, "ground_state": {"method": "r²SCAN", "program": "dft", "energy_above_hull_meV_per_atom": 0, "magnetic_order": "antiferromagnetic"}, "notes_on_the_results": {"notes": ["Another cut of this face gives 2.19 J/m²."]}, "run_times": {"this_property": ["The learned potential PET-OMat, first guess at the structure, which DFT may not use (10 atoms): 7 s on 4 vCPUs (Intel Xeon).", "The learned potential PET-OMat, screening and relaxations of candidate slabs, 3 runs (at most 96 atoms): from 34 s (1 face) to 92 s (13 faces) on 16 vCPUs, summing to 3.0 min.", "r²SCAN relaxation in a fixed cell (20 atoms, 100 k-points, spin-polarised, cell with vacuum, 5 steps): 4.7 min on 4 vCPUs (Intel Xeon Platinum 8124M).", "r²SCAN relaxation in a fixed cell (40 atoms, 50 k-points, spin-polarised, cell with vacuum, 4 steps): 8 s on one H100 GPU.", "r²SCAN relaxation in a fixed cell, 3 runs (spin-polarised, cell with vacuum): from 2.6 min (30 atoms, 40 k-points, 6 steps) to 4.0 min (50 atoms, 30 k-points, 6 steps) on 16 vCPUs (AMD EPYC), summing to 9.6 min.", "r²SCAN single point, 5 runs (spin-polarised): from 79 s (10 atoms, 1,372 k-points) to 9.0 min (40 atoms, 98 k-points, cell with vacuum) on 4 vCPUs, summing to 23 min.", "r²SCAN single point, 4 runs (spin-polarised): from 45 s (10 atoms, 1,596 k-points) to 2.5 min (30 atoms, 84 k-points, cell with vacuum) on 16 vCPUs (AMD EPYC), summing to 6.2 min.", "Together these used 6.9 vCPU-hours and 8 s of an H100.", "These runs were for 5 cuts of its faces together."]}}